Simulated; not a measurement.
{"formula": "Rb2AcBiSe4", "space_group": "P2/m", "property": "electric field gradients and quadrupole couplings", "method": {"name": "r²SCAN+rVV10", "program": "dft", "known_error": "In our tests on 74 crystals, 83 quadrupole couplings of various elements lay typically 10% from the measured ones, and within 25% four times in five, though small ones can be far off."}, "notes": ["The gradients are for atoms at rest. Vzz is the tensor's principal value of largest size. A coupling is the size of eQVzz/h, for the isotope's tabulated quadrupole moment Q (Stone, IAEA, INDC(NDS)-0833, 2021, and for Bi arXiv:2503.19488). A site's number counts its element's sites in the structure's order. The gradients are calculated with harder PAW data than usual, which can change the gradients at elements other than Bi by about a tenth.", "Spin–orbit coupling is left out, which can move the gradients at and beside Bi. In our tests it moved some heavy elements' by next to nothing, and Bi's in Bi₂Se₃ by over half.", "The remaining notes are on the crystal's structure and ground state.", "Without spin–orbit coupling, the gap in r²SCAN+rVV10 of a compound of Pb, Bi or Po can be far wider than the real one, as it is in PbTe and Bi₂Te₃.", "With spin–orbit coupling a gap in r²SCAN+rVV10 is usually too narrow, so it needn't be nearer the real one than the gap without."], "caution": "Some of these results are doubtful; see the notes after them.", "structure": {"cell": {"a": 7.669, "b": 4.441, "c": 8.342, "beta": 107.87}, "sites": [["Rb", "1a", 0, 0, 0], ["Rb", "1e", 0.5, 0.5, 0], ["Bi", "1f", 0, 0.5, 0.5], ["Ac", "1g", 0.5, 0, 0.5], ["Se", "2m", 0.2248, 0, 0.7061], ["Se", "2n", 0.2525, 0.5, 0.2893]], "relaxed_in": "r²SCAN+rVV10", "starting_structure": "a calculated one from the Alexandria database"}, "values": {"sites": {"Rb1": {"Vzz_1e21_V_per_m2": -4.45, "asymmetry": 0.26, "isotope": "87Rb", "quadrupole_coupling_size_MHz": 14.4, "highest_NQR_line_MHz": 7.27}, "Rb2": {"Vzz_1e21_V_per_m2": -3.06, "asymmetry": 0.22, "isotope": "87Rb", "quadrupole_coupling_size_MHz": 9.86, "highest_NQR_line_MHz": 4.97}, "Bi": {"Vzz_1e21_V_per_m2": -3.38, "asymmetry": 0.92, "Vzz_axis": "at 49° to its shortest bond (to Se)", "isotope": "209Bi", "quadrupole_coupling_size_MHz": 34.5, "highest_NQR_line_MHz": 5.34}, "Ac": {"Vzz_1e21_V_per_m2": 12.1, "asymmetry": 0.41}, "Se1": {"Vzz_1e21_V_per_m2": -17.2, "asymmetry": 0.36}, "Se2": {"Vzz_1e21_V_per_m2": 16.4, "asymmetry": 0.11}}}, "ground_state": {"method": "r²SCAN+rVV10", "program": "dft", "energy_above_hull_meV_per_atom": 11, "magnetic_order": "none"}, "notes_on_the_results": {"notes": ["By Löwdin's projections, Bi's p orbital along the axis of Vzz holds 0.75 electrons, and the two across it 0.72 each on average. These counts move charge from anions to cations, so they compare only between sites with like neighbours, and to about 0.03 electron. In our tests an imbalance of under 0.2 electron followed the gradient poorly.", "Where the asymmetry is near 1, Vzz's sign and axis say little."]}, "run_times": {"this_property": ["r²SCAN+rVV10 single point with electric field gradients (8 atoms, 140 k-points, 800 eV cutoff): 1.9 min on 4 vCPUs (Intel Xeon).", "r²SCAN+rVV10 single point (8 atoms, 140 k-points): 54 s on 4 vCPUs (Intel Xeon).", "Together these used 11 vCPU-minutes."]}}